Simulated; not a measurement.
{"series": "Wurtzites with 2 La on cation sites, in a cell of 48 formula units, stress-free", "what_changes": "the host", "about": "These values are gathered from the members' own records, and the series may have further members that aren't given here. A pair of members is compared in the methods that have both. The methods disagree on it if two put it in opposite orders, each by more than any stated margin, and it's otherwise too close to tell if one is within that margin. Signs are counted likewise. A percentage is null where the mean size is within the margin. Agreement between methods doesn't show that they're right.", "quantities": [{"quantity": "the rock salt phase's energy over the wurtzite phase's, in meV per formula unit", "methods_and_checks": ["DFT, from structures that the learned potential PET-MAD proposed. Each semilocal functional has its own relaxations, and any other method is a single point on those of r²SCAN+rVV10. Rock salt's cations are always quasi-random. The nearest checks against measurements follow, for r²SCAN+rVV10. The dopant's share past which rock salt is lower than wurtzite, against where it first appears in films: 33% off on 4 values (mark 25%). This missed our marks. It's 49% against 35 to 40% in AlScN, 37% against 58% in ZnMgO, and 19% against 30% in AlCrN."], "members": [{"member": "AlN", "r²SCAN+rVV10": 429.6, "r²SCAN": 469.9, "PBEsol": 318.5, "LDA": 313.5, "HSE06": 417.7}, {"member": "GaN", "note": "No value, as the rock salt phase distorted past our own limit of 0.40 Å rms."}, {"member": "Al0.75Sc0.25N", "r²SCAN+rVV10": 281.4, "r²SCAN": 324.0, "PBEsol": 188.8, "LDA": 175.4, "HSE06": 286.0}, {"member": "Al0.67Sc0.33N", "r²SCAN+rVV10": 218.4, "r²SCAN": 262.0, "PBEsol": 134.1, "LDA": 118.8, "HSE06": 226.2}, {"member": "Al0.83Sc0.17N", "r²SCAN+rVV10": 331.9, "r²SCAN": 373.1, "PBEsol": 234.0, "LDA": 222.9, "HSE06": 332.9}, {"member": "Ga0.75Sc0.25N", "note": "Its own record lists a doubt. In r²SCAN, the rock salt phase distorted past our own limit of 0.40 Å rms.", "r²SCAN+rVV10": 482.1, "PBEsol": 447.0, "LDA": 445.7, "HSE06": 536.8}], "agreement": {"margin": 2.0, "all methods": {"on_each_member's_sign": {"agree": 5, "disagree": 0}, "on_each_pair's_order": {"agree": 10, "disagree": 0}}, "PBEsol against r²SCAN+rVV10": {"on_each_member's_sign": {"agree": 5, "disagree": 0}, "on_each_pair's_order": {"agree": 10, "disagree": 0}, "mean_difference": -84.2, "mean_absolute_difference_as_percent_of_the_mean_size": 24.1, "mean_absolute_difference_in_changes_between_members_as_percent_of_their_mean_size": 24.5}, "LDA against r²SCAN+rVV10": {"on_each_member's_sign": {"agree": 5, "disagree": 0}, "on_each_pair's_order": {"agree": 10, "disagree": 0}, "mean_difference": -93.4, "mean_absolute_difference_as_percent_of_the_mean_size": 26.8, "mean_absolute_difference_in_changes_between_members_as_percent_of_their_mean_size": 25.0}, "HSE06 against r²SCAN+rVV10": {"on_each_member's_sign": {"agree": 5, "disagree": 0}, "on_each_pair's_order": {"agree": 10, "disagree": 0}, "mean_difference": 11.2, "mean_absolute_difference_as_percent_of_the_mean_size": 4.6, "mean_absolute_difference_in_changes_between_members_as_percent_of_their_mean_size": 20.7}, "r²SCAN against r²SCAN+rVV10": {"on_each_member's_sign": {"agree": 4, "disagree": 0}, "on_each_pair's_order": {"agree": 6, "disagree": 0}, "mean_difference": 41.9, "mean_absolute_difference_as_percent_of_the_mean_size": 13.3, "mean_absolute_difference_in_changes_between_members_as_percent_of_their_mean_size": 1.7}}}, {"quantity": "the wurtzite phase's gap, in eV", "methods_and_checks": ["DFT, from structures that the learned potential PET-MAD proposed. Each semilocal functional has its own relaxations, and any other method is a single point on those of r²SCAN+rVV10. The gap counts a defect's level. The nearest checks against measurements follow. The HSE06 gap, against AlScN, AlBN, AlYN and ZnMgO films: 12% off on 13 values (mark 10%); the changes are 39% off; 7 of 8 go the right way. This missed our marks."], "members": [{"member": "AlN", "r²SCAN+rVV10": 3.96, "r²SCAN": 3.98, "PBEsol": 3.27, "LDA": 3.46, "HSE06": 4.79}, {"member": "GaN", "r²SCAN+rVV10": 2.19, "r²SCAN": 2.19, "PBEsol": 1.72, "LDA": 1.92, "HSE06": 3.13}, {"member": "Al0.75Sc0.25N", "r²SCAN+rVV10": 3.37, "r²SCAN": 3.4, "PBEsol": 2.92, "LDA": 2.9, "HSE06": 4.25}, {"member": "Al0.67Sc0.33N", "r²SCAN+rVV10": 3.22, "r²SCAN": 3.26, "PBEsol": 2.78, "LDA": 2.76, "HSE06": 4.09}, {"member": "Al0.83Sc0.17N", "r²SCAN+rVV10": 3.54, "r²SCAN": 3.57, "PBEsol": 3.04, "LDA": 3.08, "HSE06": 4.41}, {"member": "Ga0.75Sc0.25N", "r²SCAN+rVV10": 2.52, "r²SCAN": 2.52, "PBEsol": 2.06, "LDA": 2.23, "HSE06": 3.39}], "agreement": {"margin": 0.03, "all methods": {"on_each_member's_sign": {"agree": 6, "disagree": 0}, "on_each_pair's_order": {"agree": 15, "disagree": 0}}, "r²SCAN against r²SCAN+rVV10": {"on_each_member's_sign": {"agree": 6, "disagree": 0}, "on_each_pair's_order": {"agree": 15, "disagree": 0}, "mean_difference": 0.02, "mean_absolute_difference_as_percent_of_the_mean_size": 0.6, "mean_absolute_difference_in_changes_between_members_as_percent_of_their_mean_size": 2.5}, "PBEsol against r²SCAN+rVV10": {"on_each_member's_sign": {"agree": 6, "disagree": 0}, "on_each_pair's_order": {"agree": 15, "disagree": 0}, "mean_difference": -0.502, "mean_absolute_difference_as_percent_of_the_mean_size": 16.0, "mean_absolute_difference_in_changes_between_members_as_percent_of_their_mean_size": 11.7}, "LDA against r²SCAN+rVV10": {"on_each_member's_sign": {"agree": 6, "disagree": 0}, "on_each_pair's_order": {"agree": 15, "disagree": 0}, "mean_difference": -0.408, "mean_absolute_difference_as_percent_of_the_mean_size": 13.0, "mean_absolute_difference_in_changes_between_members_as_percent_of_their_mean_size": 14.0}, "HSE06 against r²SCAN+rVV10": {"on_each_member's_sign": {"agree": 6, "disagree": 0}, "on_each_pair's_order": {"agree": 15, "disagree": 0}, "mean_difference": 0.877, "mean_absolute_difference_as_percent_of_the_mean_size": 28.0, "mean_absolute_difference_in_changes_between_members_as_percent_of_their_mean_size": 4.8}}}, {"quantity": "the barrier to uniform reversal by the layered hexagonal structure, in meV per formula unit", "methods_and_checks": ["DFT, from structures that the learned potential PET-MAD proposed. Each semilocal functional has its own relaxations, and any other method is a single point on those of r²SCAN+rVV10. A barrier is its top over the starting state, so it leaves out the larger climb from any lower structure on the way. Barriers have no measured values. The nearest checks against measurements follow, for r²SCAN+rVV10. The steepest slope of a uniform reversal's energy against its polarisation, in stress-free cells, against alloy films' coercive fields: 4.0 times as large on 9 values (mark 50%). This missed our marks. In clamped AlScN it's 6 times. Films switch by nuclei and moving walls. That slope's relative changes, against those of coercive fields: the changes are 39% off; 12 of 14 go the right way. This met our marks."], "members": [{"member": "AlN", "r²SCAN+rVV10": 268.0, "r²SCAN": 276.7, "PBEsol": 224.5, "LDA": 225.8, "HSE06": 262.3}, {"member": "GaN", "r²SCAN+rVV10": 469.0, "r²SCAN": 473.1, "PBEsol": 442.1, "LDA": 460.7, "HSE06": 467.9}, {"member": "Al0.75Sc0.25N", "r²SCAN+rVV10": 176.4, "r²SCAN": 185.6, "PBEsol": 131.6, "LDA": 128.5, "HSE06": 170.6}, {"member": "Al0.67Sc0.33N", "r²SCAN+rVV10": 131.0, "r²SCAN": 139.9, "PBEsol": 93.8, "LDA": 90.0, "HSE06": 126.9}, {"member": "Al0.83Sc0.17N", "r²SCAN+rVV10": 207.2, "r²SCAN": 216.5, "PBEsol": 160.6, "LDA": 158.5, "HSE06": 200.7}, {"member": "Ga0.75Sc0.25N", "r²SCAN+rVV10": 267.8, "r²SCAN": 276.9, "PBEsol": 241.6, "LDA": 247.1, "HSE06": 273.3}], "agreement": {"margin": 2.0, "all methods": {"on_each_member's_sign": {"agree": 6, "disagree": 0}, "on_each_pair's_order": {"agree": 14, "disagree": 0, "too_close_to_tell": 1}}, "r²SCAN against r²SCAN+rVV10": {"on_each_member's_sign": {"agree": 6, "disagree": 0}, "on_each_pair's_order": {"agree": 14, "disagree": 0, "too_close_to_tell": 1}, "mean_difference": 8.22, "mean_absolute_difference_as_percent_of_the_mean_size": 3.2, "mean_absolute_difference_in_changes_between_members_as_percent_of_their_mean_size": 1.4}, "PBEsol against r²SCAN+rVV10": {"on_each_member's_sign": {"agree": 6, "disagree": 0}, "on_each_pair's_order": {"agree": 14, "disagree": 0, "too_close_to_tell": 1}, "mean_difference": -37.5, "mean_absolute_difference_as_percent_of_the_mean_size": 14.8, "mean_absolute_difference_in_changes_between_members_as_percent_of_their_mean_size": 8.0}, "LDA against r²SCAN+rVV10": {"on_each_member's_sign": {"agree": 6, "disagree": 0}, "on_each_pair's_order": {"agree": 14, "disagree": 0, "too_close_to_tell": 1}, "mean_difference": -34.8, "mean_absolute_difference_as_percent_of_the_mean_size": 13.7, "mean_absolute_difference_in_changes_between_members_as_percent_of_their_mean_size": 14.1}, "HSE06 against r²SCAN+rVV10": {"on_each_member's_sign": {"agree": 6, "disagree": 0}, "on_each_pair's_order": {"agree": 14, "disagree": 0, "too_close_to_tell": 1}, "mean_difference": -2.95, "mean_absolute_difference_as_percent_of_the_mean_size": 1.9, "mean_absolute_difference_in_changes_between_members_as_percent_of_their_mean_size": 3.7}}}, {"quantity": "the barrier on the lowest free path found, in meV per formula unit", "methods_and_checks": ["DFT, from structures that the learned potential PET-MAD proposed. Each semilocal functional has its own relaxations, and any other method is a single point on those of r²SCAN+rVV10. A barrier is its top over the starting state, so it leaves out the larger climb from any lower structure on the way. On a free path the rows of atoms needn't reverse in step, so its barrier depends on the cell's size. The main method is r²SCAN+rVV10. The other methods have only the saddle that is highest in the main one. Barriers have no measured values. The nearest checks against measurements follow, for r²SCAN+rVV10. The steepest slope of a uniform reversal's energy against its polarisation, in stress-free cells, against alloy films' coercive fields: 4.0 times as large on 9 values (mark 50%). This missed our marks. In clamped AlScN it's 6 times. Films switch by nuclei and moving walls. That slope's relative changes, against those of coercive fields: the changes are 39% off; 12 of 14 go the right way. This met our marks."], "members": [{"member": "AlN", "r²SCAN+rVV10": 80.0, "r²SCAN": 75.4, "PBEsol": 79.4, "LDA": 83.1, "HSE06": 75.8}, {"member": "GaN", "r²SCAN+rVV10": 107.2, "r²SCAN": 100.9, "PBEsol": 100.5, "LDA": 107.5, "HSE06": 97.6}, {"member": "Al0.75Sc0.25N", "r²SCAN+rVV10": 70.0, "r²SCAN": 66.2, "PBEsol": 68.2, "LDA": 71.2, "HSE06": 65.3}, {"member": "Al0.67Sc0.33N", "r²SCAN+rVV10": 62.7, "r²SCAN": 60.1, "PBEsol": 60.4, "LDA": 62.6, "HSE06": 59.6}, {"member": "Al0.83Sc0.17N", "r²SCAN+rVV10": 68.5, "r²SCAN": 65.2, "PBEsol": 66.6, "LDA": 69.3, "HSE06": 64.6}, {"member": "Ga0.75Sc0.25N", "r²SCAN+rVV10": 87.3, "r²SCAN": 81.6, "PBEsol": 80.3, "LDA": 87.1, "HSE06": 78.1}], "agreement": {"margin": 2.0, "all methods": {"on_each_member's_sign": {"agree": 6, "disagree": 0}, "on_each_pair's_order": {"agree": 13, "disagree": 0, "too_close_to_tell": 2}}, "r²SCAN against r²SCAN+rVV10": {"on_each_member's_sign": {"agree": 6, "disagree": 0}, "on_each_pair's_order": {"agree": 14, "disagree": 0, "too_close_to_tell": 1}, "mean_difference": -4.38, "mean_absolute_difference_as_percent_of_the_mean_size": 5.5, "mean_absolute_difference_in_changes_between_members_as_percent_of_their_mean_size": 9.2}, "PBEsol against r²SCAN+rVV10": {"on_each_member's_sign": {"agree": 6, "disagree": 0}, "on_each_pair's_order": {"agree": 13, "disagree": 0, "too_close_to_tell": 2}, "mean_difference": -3.38, "mean_absolute_difference_as_percent_of_the_mean_size": 4.3, "mean_absolute_difference_in_changes_between_members_as_percent_of_their_mean_size": 16.3}, "LDA against r²SCAN+rVV10": {"on_each_member's_sign": {"agree": 6, "disagree": 0}, "on_each_pair's_order": {"agree": 14, "disagree": 0, "too_close_to_tell": 1}, "mean_difference": 0.85, "mean_absolute_difference_as_percent_of_the_mean_size": 1.2, "mean_absolute_difference_in_changes_between_members_as_percent_of_their_mean_size": 7.2}, "HSE06 against r²SCAN+rVV10": {"on_each_member's_sign": {"agree": 6, "disagree": 0}, "on_each_pair's_order": {"agree": 14, "disagree": 0, "too_close_to_tell": 1}, "mean_difference": -5.78, "mean_absolute_difference_as_percent_of_the_mean_size": 7.3, "mean_absolute_difference_in_changes_between_members_as_percent_of_their_mean_size": 16.9}}}, {"quantity": "the polarisation that reverses by the layered hexagonal structure, in μC/cm²", "methods_and_checks": ["DFT, from structures that the learned potential PET-MAD proposed. Each semilocal functional has its own relaxations, and any other method is a single point on those of r²SCAN+rVV10. The nearest checks against measurements follow, for r²SCAN+rVV10. The polarisation, against the remanent one of AlScN, AlBN, AlYN, AlGdN, GaScN and ZnMgO films: 7% off on 15 values (mark 10%); the changes are 37% off; 6 of 6 go the right way. This met our marks."], "members": [{"member": "AlN", "r²SCAN+rVV10": 131.6, "r²SCAN": 131.4, "PBEsol": 130.5, "LDA": 132.6}, {"member": "GaN", "r²SCAN+rVV10": 131.0, "r²SCAN": 130.3, "PBEsol": 130.5, "LDA": 133.3}, {"member": "Al0.75Sc0.25N", "r²SCAN+rVV10": 115.0, "r²SCAN": 115.1, "PBEsol": 113.6, "LDA": 114.8}, {"member": "Al0.67Sc0.33N", "r²SCAN+rVV10": 107.5, "r²SCAN": 108.0, "PBEsol": 105.4, "LDA": 106.0}, {"member": "Al0.83Sc0.17N", "r²SCAN+rVV10": 121.2, "r²SCAN": 121.1, "PBEsol": 119.9, "LDA": 121.5}, {"member": "Ga0.75Sc0.25N", "r²SCAN+rVV10": 117.3, "r²SCAN": 117.1, "PBEsol": 117.2, "LDA": 119.2}], "agreement": {"margin": 0.3, "all methods": {"on_each_member's_sign": {"agree": 6, "disagree": 0}, "on_each_pair's_order": {"agree": 14, "disagree": 1}}, "r²SCAN against r²SCAN+rVV10": {"on_each_member's_sign": {"agree": 6, "disagree": 0}, "on_each_pair's_order": {"agree": 15, "disagree": 0}, "mean_difference": -0.1, "mean_absolute_difference_as_percent_of_the_mean_size": 0.2, "mean_absolute_difference_in_changes_between_members_as_percent_of_their_mean_size": 4.1}, "PBEsol against r²SCAN+rVV10": {"on_each_member's_sign": {"agree": 6, "disagree": 0}, "on_each_pair's_order": {"agree": 14, "disagree": 0, "too_close_to_tell": 1}, "mean_difference": -1.08, "mean_absolute_difference_as_percent_of_the_mean_size": 0.9, "mean_absolute_difference_in_changes_between_members_as_percent_of_their_mean_size": 7.5}, "LDA against r²SCAN+rVV10": {"on_each_member's_sign": {"agree": 6, "disagree": 0}, "on_each_pair's_order": {"agree": 14, "disagree": 1}, "mean_difference": 0.633, "mean_absolute_difference_as_percent_of_the_mean_size": 1.0, "mean_absolute_difference_in_changes_between_members_as_percent_of_their_mean_size": 15.1}}}]}